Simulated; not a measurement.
{"formula": "Sr3Au", "space_group": "P4/mmm", "property": "plasma frequency and Fermi velocity", "method": {"name": "r²SCAN", "program": "The DFT code and BoltzTraP2 26.3.1", "known_error": "In our tests on 28 metals, its plasma frequencies missed the measured ones by 13% in the median and were mostly too high, most of all in the magnets Fe and FeSn, at 1.7 and 2.6 times the measured."}, "notes": ["BoltzTraP2 interpolated the bands from 140 irreducible k-points. The sums over the Fermi surface are at 300 K, without spin–orbit coupling. The plasma frequency is Drude's, unscreened. All electrons are taken to have one mean free path λ, which isn't calculated. Correlations that make electrons heavier are left out.", "These are the figures of the magnetic order that is given, and can change much with that order."], "caution": "The crystal's structure or ground state is in some doubt; see the notes after the results.", "structure": {"cell": {"a": 3.93, "c": 10.458}, "sites": [["Sr", "1a", 0, 0, 0], ["Sr", "2h", 0.5, 0.5, 0.3271], ["Au", "1b", 0, 0, 0.5]], "relaxed_in": "r²SCAN", "starting_structure": "a calculated one from the Alexandria database"}, "values": {"plasma_frequency_eV": 2.96, "rms_fermi_velocity_1e5_m_per_s": 5.1, "resistivity_times_mean_free_path_1e-16_ohm_m2": 29.9, "lowest_plasma_frequency_eV": 2.51, "highest_plasma_frequency_eV": 3.16, "resistivity_times_mean_free_path_along_best_axis_1e-16_ohm_m2": 26.0, "resistivity_times_mean_free_path_along_worst_axis_1e-16_ohm_m2": 42.7}, "ground_state": {"method": "r²SCAN", "program": "dft", "energy_above_hull_meV_per_atom": null, "magnetic_order": "antiferromagnetic"}, "notes_on_the_results": {"notes": ["The plasma frequency is 3.16 eV in the ab plane and 2.51 along c, with a root mean square of 2.96. On their own k-mesh, these sums have 0.52 states per eV and atom at the Fermi level.", "The resistivity times λ is 26.0 × 10⁻¹⁶ Ω m² in the ab plane and 42.7 along c, with a harmonic mean of 29.9.", "The remaining notes are on the crystal's structure and ground state.", "The spin density's absolute value adds up to 1.14 μB per formula unit, and the moments within atomic spheres, without their signs, to 0.04. Before it's relaxed, this state lies 6.7 meV per atom below the one without spin. DFT often gives a metal weak moments that the real one lacks, so this one's may not be real.", "A further run with spin–orbit coupling ended with markedly other moments than the ground state's, which may or may not be the coupling's doing.", "The energy above the hull has no value, since the competing phases weren't searched for spins that no one atom holds, which could lower them too. The crystal's state without spin lies at least 58 meV per atom above the hull, by our list of measured and predicted phases in the same method, and perhaps much more. Another structure of this formula, one built by analogy with a form of Eu₃Au, in space group Pnma, lies 53 meV per atom below the crystal's state without spin."]}, "run_times": {"this_property": ["r²SCAN single point with band energies, 3 runs (4 atoms, 1,296 k-points, spin-polarised): from 1.9 min (bands at 56 k-points) to 5.0 min (bands at 320 k-points) on 4 vCPUs (Intel Xeon), summing to 8.7 min.", "BoltzTraP2, band interpolation and Boltzmann transport, 2 runs (4 atoms, 10 bands): 7 s (140 irreducible k-points) and 11 s (56 irreducible k-points) on 4 vCPUs (AMD EPYC).", "Together these used 36 vCPU-minutes."]}}